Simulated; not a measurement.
{"formula": "SiC", "space_group": "F-43m", "property": "point defect", "of": {"defect": "interstitial C"}, "method": {"name": "HSE06 supercell at one k-point, with the atoms held where r²SCAN left them after a search in PBEsol, and corrected for its size", "program": "VASP 6.6.1, with our DFT code for the band gap and the permittivities, and pydefect 0.10.1 for the correction", "known_error": "This sort of defect wasn't checked systematically, but donors' levels deeper than 0.1 eV were 0.3 eV from measured ones on average, and anion vacancies' 0.5 eV."}, "notes": ["Charges from +4 to −2 were calculated, in a supercell of 72 atoms whose images lie 9.7 Å apart. There, at one k-point, VASP relaxed 31 defect structures with PBEsol, and then, with r²SCAN, the best at each charge that the defect held. A relaxation stops, often at its first step in the second functional, once it is predicted to gain under 4 meV more in the first or 8 meV in the second, and that gain is counted. One that runs out of steps may have up to 50 meV left. The size correction (after Kumagai and Oba) uses a static permittivity of 9.8.", "Each charge's spin was chosen in PBEsol, at a k-point that splits degenerate levels, so a higher one may be the true one. Only the nearest neighbours are listed, so longer bonds may be left out.", "The remaining notes are on the crystal's structure and ground state.", "The gap in r²SCAN is typically 20 to 30% too narrow, by our tests."], "caution": "Some of these results are doubtful; see the notes after them.", "structure": {"cell": {"a": 4.356}, "sites": [["Si", "4a", 0, 0, 0], ["C", "4c", 0.25, 0.25, 0.25]], "relaxed_in": "r²SCAN", "starting_structure": "a measured one from the Crystallography Open Database"}, "values": {"host_band_gap_eV": 2.23, "stable_charges": null, "transition_levels": [{"charges": "+2/+1", "above_valence_band_eV": 1.05, "below_conduction_band_eV": 1.18}, {"charges": "+1/0", "above_valence_band_eV": null, "below_conduction_band_eV": null}]}, "ground_state": {"method": "r²SCAN", "program": "our DFT code", "energy_above_hull_meV_per_atom": 0, "magnetic_order": "none"}, "notes_on_the_results": {"notes": ["VASP then ran HSE06 on four of the defect's structures and on the perfect cell, with the atoms held. Those are the states that were stable in r²SCAN or might become so, and the hybrid hasn't tested any other charge. The valence-band top is the perfect cell's highest level, moved by r²SCAN's step from its k-point to the true top, and the gap of 2.2 eV is HSE06's by our DFT code.", "The study in r²SCAN has these doubts. At a charge of 0 the search has probably missed a triplet, which lay about 0.4 eV lower in other runs of ours on this defect in SiC, so its spin, energy and levels aren't settled. That charge may be the lowest in mid-gap, so the energy there isn't settled. The hybrid ran only on its structures, so a level beside a charge of 0 isn't settled here either.", "As the Fermi level rises through the gap, the defect's charge seems to go from +2 to +1, then 0. (+2/+1) lies 1.05 eV above the valence-band top and 1.18 eV below the conduction-band bottom. (+1/0) isn't settled, and came out 1.78 eV above the valence-band top and 0.45 eV below the conduction-band bottom. No negative state was found to be stable in the gap (though the crossing (0/−1) lies only 0.18 eV inside the conduction band).", "Counting from the valence-band top, the study from r²SCAN's energies, in the same gap, has (+2/+1) at 1.16 eV; (+1/0) at 1.93 eV. Not all of that study's levels are settled.", "At a charge of +2, it has 1 C at 1.28 Å. At a charge of +1, with one unpaired electron and 67% of the atoms' spin on two C, it has 1 C at 1.32 Å. At a charge of 0, it has 1 C at 1.37 Å.", "At a charge of +2, HSE06 leaves a force of 1.3 eV/Å, net of any in the perfect cell, on an atom, so that state might gain up to some tenths of an eV by relaxing.", "The remaining notes are on the crystal's structure and ground state.", "One structure of this formula that might lie lower, SiC (space group R3m, with 98 atoms in its primitive cell), went uncalculated, so the energy above the hull may be too low."]}, "run_times": {"this_property": ["Our DFT code, r²SCAN single point (2 atoms, 432 k-points): 1 s on 4 vCPUs (AMD EPYC).", "Our DFT code, HSE06 single point with band energies (2 atoms, 432 k-points, bands at 1 k-point): 8 s on 16 vCPUs (AMD EPYC).", "Our DFT code, r²SCAN single point with band energies (2 atoms, 10×10×10 k-mesh, bands at 4 k-points): 1 s on 4 vCPUs (AMD EPYC).", "Our DFT code, r²SCAN DFPT Γ-point phonons, permittivity and Born charges with their ground state (2 atoms, 432 k-points, 576-point k-mesh for the field's response in a reduced basis): 23 s on 4 vCPUs (Intel Xeon).", "pydefect, finite-size charge corrections, 34 runs: 2 to 3 s each on 4 vCPUs, summing to 75 s.", "Its runs, timed or not, include those on the perfect crystal, and the semilocal search for the defect's structures."]}}